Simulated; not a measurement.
{"formula": "MgPdZnGa2", "space_group": "P2_1/m", "property": "optical response and colour of a metal", "method": {"name": "r²SCAN", "program": "dft", "known_error": "In our tests on 21 metals, its reflectance near 633 nm missed the measured one by 4 percentage points in the median, but by 19 to 28 in copper, TiN and AuAl₂, and in an earlier test by 38 in VN."}, "notes": ["The spectrum is that of independent particles, without local fields or spin–orbit coupling. The free electrons' damping isn't calculated, but taken as 0.1 eV. The transitions between bands are smeared by 0.1 eV, and their lifetimes, which would smooth peaks and dips, are left out.", "A reflectance is a flat surface's at normal incidence, and the colour is that of its mirror reflection in daylight. They and ε are means over polarisations. The film is free-standing and has that mean ε, and the sunlight is AM1.5G. The sphere is far smaller than the wavelength, and a value for a range is a mean over photon energy.", "The lowest plasmon is taken as the first energy at which ε₁ rises through zero with an ε₂ under 2, or under 5 if that zero is sharp. The strongest peak of energy loss can lie far higher. Over 8 eV ε₁ often grazes zero, so the plasmon can be many eV wide, and another zero could have counted. Its energy hasn't been tested against measurement."], "values": {"unscreened_plasma_energy_of_free_electrons_eV": 4.84, "least_unscreened_plasma_energy_over_polarisations_eV": 3.28, "polarisation_of_plasmon_and_onset": "in the direction in which the crystal conducts best", "lowest_plasmon_eV": 13.58, "interband_onset_eV": null, "reflectance_percent": {"450 nm": 66, "550 nm": 61, "633 nm": 64, "650 nm": 65}, "permittivity_at_633_nm": {"ε1": -6.0, "ε2": 32}, "interband_ε2": {"0.5 eV": 38, "0.75 eV": 30, "1 eV": 28, "1.25 eV": 30, "1.5 eV": 38, "2 eV": 31, "3 eV": 17, "5 eV": 5.2}, "plasmonic_quality_−ε1/ε2_at_633_nm": 0.19, "colour_CIELAB": {"L*": 83, "a*": 3, "b*": -3, "C*": 4}, "sunlight_absorbed_by_an_opaque_piece_percent": 37, "daylight_through_a_10_nm_film_percent": 15, "width_of_hyperbolic_range_eV": 0.0, "absorption_of_a_small_sphere_in_water_um2_per_um3": {"400 to 700 nm": 10, "700 to 1350 nm": 3.7}, "mean_interband_ε2_from_800_to_2500_nm": 32}, "structure": {"cell": {"a": 4.951, "b": 4.349, "c": 8.082, "beta": 104.84}, "sites": [["Mg", "2e", -0.0095, 0.25, 0.2333], ["Pd", "2e", 0.8082, 0.25, 0.8843], ["Zn", "2e", 0.8616, 0.25, 0.5467], ["Ga", "2e", 0.3406, 0.25, 0.9716], ["Ga", "2e", 0.3968, 0.25, 0.6254]], "relaxed_in": "r²SCAN", "starting_structure": "a calculated one from the Alexandria database"}, "ground_state": {"method": "r²SCAN", "program": "dft", "energy_above_hull_meV_per_atom": 41, "magnetic_order": "none"}, "notes_on_the_results": {"notes": ["The free electrons' plasma energy is 4.84 eV (5.5 along a, 5.3 along b and 3.3 perpendicular to the ab plane). The plasmon is given for light polarised in the direction in which the crystal conducts best. That polarisation's ε₁ first rises through zero at 1.18 eV, but with an ε₂ of 34 that is too damped to count as a plasmon. The lowest zero that is sharp, or has little loss, is the plasmon at 13.58 eV.", "Up to 8 eV, the mean ε₂ of the transitions between bands has a local peak of 39 at 1.6 eV. For light polarised in the direction in which the crystal conducts best, the ε₂ of the transitions between bands is already over 1 at 0.3 eV, the lowest energy that is looked at, so no onset is given. A clear window, in which it stays under 1 just above the plasmon, is looked for only where the plasmon lies under 5 eV.", "At 633 nm, by axis, ε is −13 + 34i along a, −6.0 + 33i along b and 0.54 + 29i perpendicular to the ab plane. Depending on the polarisation, the reflectance runs from 59 to 69%, a contrast of 9 points by the unrounded values.", "The absorption of a small sphere of it in water has no strong, clear peak between 0.5 and 5 eV, but rises to 98 μm² per μm³ by 5 eV. The sphere's plasmon needs ε₁ near −3.5 and a small ε₂.", "From 1.56 eV to 2.52 eV, ε₁ is negative for one polarisation and positive for another, and that is the widest of several such stretches. But to count as hyperbolic it has to be larger in size than ε₂ in both, and no such range is 0.05 eV wide. Within that stretch it comes nearest at 1.72 eV, where ε is −9.7 + 45i at 6° from a and 7.6 + 34i nearly perpendicular to the ab plane."]}, "run_times": {"this_property": ["r²SCAN single point with independent-particle optics (10 atoms, 336 k-points, 168-point k-mesh for the optics, 129 bands, k·p interpolation between the k-points): 2.3 min on 4 vCPUs (AMD EPYC)."]}}